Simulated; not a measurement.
{"formula": "Y2Rh3Au", "space_group": "R-3m", "property": "Bader charges", "method": {"name": "r²SCAN, with Bader's analysis of the density", "program": "our DFT code", "known_error": "In our tests on over 100 crystals, our DFT code's and VASP's mean charges of an element differed by 0.01 e in the median, and by about 0.3 e at most, in perchlorates, where our DFT code's match a calculation with all the electrons."}, "notes": ["A Bader charge is not an oxidation state: in a salt it's usually smaller, and in an alloy it also counts how the atoms share the space.", "Our own script averages the atoms' charges, and gives any maximum of the density on a bond between two like atoms of a non-metal or metalloid to those atoms.", "Electrons between the atoms, as in an electride, count as an atom's unless the density has a maximum there.", "The values leave out spin–orbit coupling."], "structure": {"cell": {"a": 5.386, "c": 13.077}, "sites": [["Y", "6c", 0, 0, 0.376], ["Rh", "9d", 0.5, 0, 0.5], ["Au", "3a", 0, 0, 0]], "relaxed_in": "r²SCAN", "starting_structure": "a calculated one from the Alexandria database"}, "values": {"mean_charges_e": {"Y": 1.67, "Rh": -0.79, "Au": -0.97}, "mean_basin_volumes_Å3": {"Y": 15.0, "Rh": 19.5, "Au": 21.1}}, "ground_state": {"method": "r²SCAN", "program": "our DFT code", "energy_above_hull_meV_per_atom": 84, "magnetic_order": "none"}, "run_times": {"this_property": ["Our DFT code, r²SCAN single point with Bader charges (6 atoms, 9×9×9 k-mesh): 15 s on 4 vCPUs (AMD EPYC)."]}}